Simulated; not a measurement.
{"formula": "Rb3CeSc2Se6", "space_group": "C2/m", "property": "electric field gradients and quadrupole couplings", "method": {"name": "r²SCAN+rVV10", "program": "dft", "known_error": "In our tests on 74 crystals, none a known magnet or with a U, 83 quadrupole couplings lay typically 10% from the measured ones, but small ones can be far off, and in four salts with nearly degenerate d orbitals Fe's Mössbauer splittings were mostly 1.6 to 3 times too large."}, "notes": ["The gradients are for atoms at rest. Vzz is the tensor's principal value of largest size. A coupling is the size of eQVzz/h, for the isotope's tabulated quadrupole moment Q (Stone, IAEA, INDC(NDS)-0833, 2021). A site's number counts its element's sites in the structure's order.", "Spin–orbit coupling is left out, which can move the gradients at and beside Ce. In our tests it moved some heavy elements' by next to nothing, and Bi's in Bi₂Se₃ by over half.", "The gradients are those of the magnetic state, whose order, uneven filling of the orbitals or slight distortion can give a site a gradient or an asymmetry that the structure's symmetry forbids. Where it makes a site's atoms differ, the largest is given. An NQR line leaves out the hyperfine field of that order, which would split it.", "The remaining notes are on the crystal's structure and ground state.", "r²SCAN leaves the 4f electron of trivalent Ce at the Fermi level, which can make an insulator a metal. A partly filled 4f shell has several states in r²SCAN, and a calculation can end in one that is up to 0.1 eV per atom above the lowest.", "Beside the open 4f shell of trivalent Ce, Eu or Yb, the gap in r²SCAN+rVV10 usually opens at the 4f levels, and was 4 to 8 times too narrow in our tests on five oxides.", "r²SCAN+rVV10 can choose the wrong magnetic order, or give one to a crystal that really has none."], "caution": "The crystal's structure or ground state is in some doubt; see the notes after the results.", "values": {"sites": {"Rb1": {"Vzz_1e21_V_per_m2": -6.71, "asymmetry": 0.06, "isotope": "87Rb", "quadrupole_coupling_size_MHz": 21.7, "highest_NQR_line_MHz": 10.8}, "Rb2": {"Vzz_1e21_V_per_m2": -6.35, "asymmetry": 0.04, "isotope": "87Rb", "quadrupole_coupling_size_MHz": 20.5, "highest_NQR_line_MHz": 10.2}, "Ce": {"Vzz_1e21_V_per_m2": null}, "Sc": {"Vzz_1e21_V_per_m2": 0.33, "asymmetry": 0.27, "Vzz_axis": "at 60° to its shortest bond (to Se)", "isotope": "45Sc", "quadrupole_coupling_size_MHz": 1.74, "highest_NQR_line_MHz": 0.37}, "Se1": {"Vzz_1e21_V_per_m2": -4.45, "asymmetry": 0.42}, "Se2": {"Vzz_1e21_V_per_m2": -4.45, "asymmetry": 0.34}}}, "structure": {"cell": {"a": 7.158, "b": 12.396, "c": 8.219, "beta": 106.94}, "sites": [["Rb", "2a", 0, 0, 0], ["Rb", "4g", 0, 0.3387, 0], ["Ce", "2d", 0, 0.5, 0.5], ["Sc", "4h", 0, 0.1672, 0.5], ["Se", "4i", 0.209, 0, 0.6908], ["Se", "8j", 0.2419, 0.3226, 0.693]], "relaxed_in": "r²SCAN+rVV10", "starting_structure": "a calculated one from the Alexandria database"}, "ground_state": {"method": "r²SCAN+rVV10", "program": "dft", "energy_above_hull_meV_per_atom": 18, "magnetic_order": "ferromagnetic", "kind_of_order_is_decided_in_this_method": false}, "notes_on_the_results": {"notes": ["In 10²¹ V/m², Vzz comes out as +4.79 (asymmetry 0.09) at Ce. That isn't given as a value, since the f shell may be partly filled, and this calculation can't be relied on for which of its orbitals are filled.", "The remaining notes are on the crystal's structure and ground state.", "The magnetic order is undecided, since the lowest states are too close to rank with confidence. The spins lie 7.2 Å or more apart and hardly couple, so they would be paramagnetic at all but the lowest temperatures."]}, "run_times": {"this_property": ["r²SCAN+rVV10 single point with electric field gradients (12 atoms, 108 k-points, spin-polarised): 31 s on 16 vCPUs (AMD EPYC)."]}}